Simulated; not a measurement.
{"formula": "BaLaInSe4", "space_group": "P2_1/m", "property": "band gap under pressure", "method": {"name": "r²SCAN+rVV10, from cells of slightly less and more volume with the shape and atoms relaxed, at 0 K", "program": "dft", "known_error": "In our tests of r²SCAN on nine mostly stiff crystals without moments, the gap's dE/d ln V was on average 1.0 eV from the measured one and its dE/dP 7 meV per GPa, though a soft crystal's error per GPa can be many times that."}, "notes": ["The remaining notes are on the crystal's structure and ground state.", "The gap in r²SCAN+rVV10 is typically 20 to 30% too narrow, by our tests."], "caution": "Some of these results are doubtful; see the notes after them.", "structure": {"cell": {"a": 7.124, "b": 7.114, "c": 8.826, "beta": 107.48}, "sites": [["Ba", "2e", 0.2402, 0.25, 0.0565], ["La", "2e", 0.2284, 0.25, 0.5579], ["In", "2e", 0.7659, 0.25, 0.6812], ["Se", "2e", 0.5466, 0.25, 0.3958], ["Se", "2e", 0.5667, 0.25, 0.8752], ["Se", "4f", 0.0199, 0.5171, 0.7317]], "relaxed_in": "r²SCAN+rVV10", "starting_structure": "a calculated one from the Alexandria database"}, "values": {"gap_slope_with_pressure_meV_per_GPa": -92.5, "gap_slope_with_log_volume_eV": 3.18, "least_direct_gap_slope_with_log_volume_eV": null, "hydrostatic_bulk_modulus_GPa": 34.3}, "ground_state": {"method": "r²SCAN+rVV10", "program": "dft", "energy_above_hull_meV_per_atom": 76, "band_gap_eV": 1.56, "magnetic_order": "none"}, "notes_on_the_results": {"notes": ["With 2% less and more volume (steps of 0.02 in ln V), and the shape and atoms relaxed, the pressure changes by +0.73 and −0.65 GPa, which is a bulk modulus of 34.3 GPa. Each 1% of volume changes a by 0.30%, b by 0.45% and c by 0.23%, and the angles too.", "The r²SCAN+rVV10 gap changes by −68 meV when squeezed and by +59 meV when stretched, so dE/d ln V is 3.18 eV and dE/dP is −92.5 meV per GPa.", "The least direct gap changes by −84 meV when squeezed and by +57 meV when stretched. Those make no single slope. The squeezed side alone gives a dE/d ln V of 4.18 eV and the stretched side 2.83, and neither counts as a result.", "Its elastic constants didn't settle whether the structure is mechanically stable, and these results are for it with its symmetry kept."]}, "run_times": {"this_property": ["r²SCAN+rVV10 relaxation in a fixed cell, 7 runs (14 atoms, 96 k-points): from 14 s (3 steps) to 61 s (5 steps) on 16 vCPUs, summing to 4.3 min.", "r²SCAN+rVV10 single point with band energies, 3 runs (14 atoms, 24 k-points, bands at 38 k-points): 9 to 25 s each on 16 vCPUs, summing to 48 s.", "Together these used 82 vCPU-minutes."]}}